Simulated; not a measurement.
{"formula": "Ca3Co(CN)3", "space_group": "P6_3/m", "property": "band gap", "method": {"name": "HSE06, without phonons or spin–orbit coupling, but for the values that name the coupling", "program": "dft", "known_error": "In our tests on eight compounds of Cr, Fe, Co or Ni without moments, HSE06's gap was always wider than the measured one, by 0.5 to 2.3 eV, about as much as it lay above plain r²SCAN's."}, "notes": ["If this gap lies between the filled and the empty d levels of Co, HSE06 may overstate it, since in pyrite it sets such levels over 1 eV farther apart than GW does (Zhang and Jiang, 2021, Front. Chem. 9, 747972).", "HSE06's band edges were sought on its k-mesh, at points where the ground state's bands lie at or near their edges, and where its own levels pointed to a narrower gap. So a place that symmetry doesn't fix is usually taken from those bands, and is only rough.", "Coordinates of k are in the reciprocal axes of the conventional cell."], "structure": {"cell": {"a": 8.342, "c": 5.039}, "sites": [["Ca", "6h", 0.3622, 0.0591, 0.25], ["Co", "2c", "1/3", "2/3", 0.25], ["C", "6h", 0.1417, 0.6953, 0.25], ["N", "6h", 0.0161, 0.7328, 0.25]], "relaxed_in": "r²SCAN", "starting_structure": "a guess, made by putting other elements into another crystal's structure, and relaxing or resizing it with learned potentials"}, "values": {"band_gap_eV": 1.68, "gap_type": "indirect", "valence_top_at": "near k = (0.3, 0.3, 0.26)", "conduction_bottom_at": "Γ", "least_direct_gap_eV": 2.01, "least_direct_gap_at": "Γ", "band_gap_with_spin_orbit_eV": 1.68}, "ground_state": {"method": "r²SCAN", "program": "dft", "energy_above_hull_meV_per_atom": 0, "band_gap_eV": 1.19, "magnetic_order": "none"}, "notes_on_the_results": {"notes": ["Spin–orbit coupling doesn't change the gap in r²SCAN on this structure, and so is taken not to change HSE06's."]}, "run_times": {"this_property": ["HSE06 single point with band energies (20 atoms, 96 k-points, bands at 3 k-points): 54 s on 16 vCPUs (AMD EPYC).", "r²SCAN+SOC single point with band energies (20 atoms, 45 k-points, with a search for the band edges over many further k-points): 21 s on 16 vCPUs (Intel Xeon).", "Together these used 20 vCPU-minutes.", "Of these, the runs added for a study of the band edges with spin–orbit coupling (methods run: r²SCAN+SOC) used 5.6 vCPU-minutes.", "A calculation may also rest on runs that weren't added for it."]}}